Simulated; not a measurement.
{"formula": "MgMoO4", "space_group": "P2/c", "property": "large polarons", "method": {"name": "r²SCAN, by Fröhlich's model and Feynman's solution of it, from the band masses, the Born charges and the vibrations at Γ", "program": "dft", "known_error": "In our tests on six simple semiconductors and halides, the electrons' coupling lay within 20% of the value that follows from measurements in five (listed by Devreese, arXiv:cond-mat/0004497) and was half of it in CuCl (whose measured phonon we took from memory), and holes, edges of d or f bands and compounds of Pb, Bi or Po weren't tested."}, "notes": ["Masses are in electron masses, at the polar phonons' energy from each band edge, and α is the Fröhlich coupling. The model leaves out short-range forces, which can trap a carrier whatever its α.", "Here k is in the reciprocal vectors of the cell that is given.", "The remaining notes are on the crystal's structure and ground state.", "A crystal with this formula and space group has been made, but this one began from another, predicted structure, and needn't have the same arrangement of atoms.", "The gap in r²SCAN is typically 20 to 30% too narrow, by our tests."], "caution": "Some of these results are doubtful; see the notes after them.", "values": {"electron_frohlich_coupling": 3.28, "electron_polaron_binding_meV": 288, "electron_polaron_mass_m_e": 5.7, "hole_frohlich_coupling": null, "hole_polaron_binding_meV": null, "hole_polaron_mass_m_e": null, "mean_longitudinal_polar_phonon_meV": 84}, "structure": {"cell": {"a": 5.361, "b": 5.38, "c": 5.659, "beta": 116.25}, "sites": [["Mg", "2e", 0, 0.1309, 0.25], ["Mo", "2f", 0.5, 0.6436, 0.25], ["O", "4g", 0.2179, 0.1406, 0.662], ["O", "4g", 0.3149, 0.3844, 0.3526]], "relaxed_in": "r²SCAN", "starting_structure": "a calculated one from the Alexandria database"}, "ground_state": {"method": "r²SCAN", "program": "dft", "energy_above_hull_meV_per_atom": 62, "magnetic_order": "none"}, "notes_on_the_results": {"notes": ["ε∞ is 4.27 and ε₀ is 12.5, and 1/ε∞ − 1/ε₀, as a mean over directions, is 0.153. The longitudinal polar modes that screen most lie between 52 and 111 meV.", "Electrons, at a point near k = (0.17, 0.5, −0.17): the conductivity mass is 2.6, and α uses ⟨√m⟩² = 2.8. Summed over the polar modes, α is 3.28, and with a mean phonon of 84 meV the length √(ħ/2mω) is 4.0 Å. The polaron is bound by 288 meV, and its mass is 5.7. So heavy a carrier, with so short a length, may really be a small polaron, which this model doesn't describe.", "Holes, at Γ: the conductivity mass is 2.6, and α uses ⟨√m⟩² = 2.6. Summed over the polar modes, α is 3.22, and with a mean phonon of 84 meV the length √(ħ/2mω) is 4.1 Å. The polaron is bound by 281 meV, and its mass is 5.3. So heavy a carrier, with so short a length, may really be a small polaron, which this model doesn't describe. None of these numbers for the holes counts as a value, since in r²SCAN another valley at a point near k = (0.02, 0, −0.46), or a flat stretch of the band, lies within 0.05 eV of their edge, and the model leaves that out.", "The remaining notes are on the crystal's structure and ground state.", "The crystal lies 62 meV per atom above another structure of this formula, a measured one (COD 2300504) in space group C2/m."]}, "run_times": {"this_property": ["r²SCAN DFPT Γ-point phonons, permittivity and Born charges with their ground state (12 atoms, 5×5×5 k-mesh, further k-points of its own for the field's response): 28 s on 16 vCPUs (Intel Xeon).", "r²SCAN single point with band energies (12 atoms, 72 k-points, bands at 197 k-points): 16 s on 16 vCPUs (Intel Xeon).", "r²SCAN single point with band energies, 5 runs (12 atoms, 72 k-points): from 10 s (bands at 5 k-points) to 26 s (bands at 105 k-points) on 4 vCPUs (Intel Xeon), summing to 71 s.", "Together these used 16 vCPU-minutes."]}}